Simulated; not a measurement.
{"formula": "EuHP4O12", "space_group": "P-1", "property": "band gap and magnetic moments under pressure", "method": {"name": "r²SCAN, from cells of slightly less and more volume with the shape and atoms relaxed, at 0 K", "program": "dft", "known_error": "In our tests of r²SCAN on nine mostly stiff crystals without moments, the gap's dE/d ln V was on average 1.0 eV from the measured one and its dE/dP 7 meV per GPa, though a soft crystal's error per GPa can be many times that, and those tests say nothing of a magnet's slopes."}, "notes": ["The remaining notes are on the crystal's structure and ground state.", "r²SCAN puts Eu's filled 4f levels too high, which narrows the gap of a compound of divalent Eu or closes it, and its volume can be 5% too small. It also binds trivalent Eu too weakly, by about 0.6 eV for each Eu atom beyond its usual error, in our test against measurement.", "Beside the open 4f shell of trivalent Ce, Eu or Yb, the gap in r²SCAN usually opens at the 4f levels, and was 4 to 8 times too narrow in our tests on five oxides.", "r²SCAN can choose the wrong magnetic order, or give one to a crystal that really has none."], "caution": "Some of these results are doubtful; see the notes after them.", "structure": {"cell": {"a": 7.187, "b": 8.881, "c": 8.571, "alpha": 99.23, "beta": 106.48, "gamma": 112.24}, "sites": [["Eu", "2i", 0.095, 0.2599, 0.2652], ["H", "2i", 0.4903, 0.75, 0.86], ["P", "2i", 0.0702, 0.6568, 0.3792], ["P", "2i", 0.2097, 0.8935, 0.187], ["P", "2i", 0.3859, 0.4184, 0.7131], ["P", "2i", 0.424, 0.1511, 0.8703], ["O", "2i", 0.0567, 0.7609, 0.0209], ["O", "2i", 0.096, 0.6965, 0.5617], ["O", "2i", 0.1644, 0.5497, 0.3135], ["O", "2i", 0.1621, 0.8373, 0.3437], ["O", "2i", 0.1817, 0.4288, 0.7436], ["O", "2i", 0.1932, 0.0262, 0.8012], ["O", "2i", 0.2346, 0.0699, 0.2108], ["O", "2i", 0.3194, 0.3033, 0.5403], ["O", "2i", 0.4413, 0.4025, 0.2319], ["O", "2i", 0.4462, 0.8125, 0.9383], ["O", "2i", 0.4495, 0.9056, 0.228], ["O", "2i", 0.4615, 0.3344, 0.8558]], "relaxed_in": "r²SCAN", "starting_structure": "a measured one from the Crystallography Open Database"}, "values": {"gap_slope_with_pressure_meV_per_GPa": 17.0, "gap_slope_with_log_volume_eV": -0.47, "least_direct_gap_slope_with_log_volume_eV": -0.56, "log_moment_slope_with_log_volume": 0.02, "hydrostatic_bulk_modulus_GPa": 27.8}, "ground_state": {"method": "r²SCAN", "program": "dft", "energy_above_hull_meV_per_atom": 0, "band_gap_eV": 0.81, "magnetic_order": "ferromagnetic", "kind_of_order_is_decided_in_this_method": false}, "notes_on_the_results": {"notes": ["With 2% less and more volume (steps of 0.02 in ln V), and the shape and atoms relaxed, in the same magnetic order, the pressure changes by +0.58 and −0.53 GPa, which is a bulk modulus of 27.8 GPa. Each 1% of volume changes a by 0.32%, b by 0.16% and c by 0.31%, and the angles too.", "The r²SCAN gap changes by +9 meV when squeezed and by −10 meV when stretched, so dE/d ln V is −0.47 eV and dE/dP is 17.0 meV per GPa.", "The least direct gap changes by +10 meV when squeezed and by −12 meV when stretched, so its dE/d ln V is −0.56 eV and its dE/dP is 20.0 meV per GPa.", "The integral of the spin density's size, which is 0.35 μB per atom, changes by −0.04% when squeezed and by +0.05% when stretched, so d ln m/d ln V is 0.02. The net moment doesn't change.", "A slope of under 1 eV in the volume is within the method's error, so even its sign is unsure.", "The remaining notes are on the crystal's structure and ground state.", "Its Eu has a moment of about 6 μB, which marks it as trivalent, or nearly so. The real trivalent ion has no moment in its ground state, since its orbital moment, which is left out here, cancels its spin. r²SCAN also puts its one empty majority-spin 4f level at or just above the Fermi level, which closes any real gap or makes it far too narrow.", "The magnetic order is undecided, since the lowest states are too close to rank with confidence."]}, "run_times": {"this_property": ["r²SCAN relaxation in a fixed cell, 9 runs (36 atoms, 96 k-points, spin-polarised): from 83 s (5 steps) to 4.8 min (8 steps) on 16 vCPUs, summing to 29 min.", "r²SCAN single point with band energies, 3 runs (36 atoms, 96 k-points, spin-polarised): from 42 s (bands at 55 k-points) to 69 s (bands at 54 k-points) on 16 vCPUs (AMD EPYC), summing to 3.0 min.", "Together these used 8.6 vCPU-hours."]}}